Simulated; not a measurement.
{"material": "amorphous Si₀.₈Sc₀.₂O₁.₉ on GaN", "family": "amorphous insulators on GaN and silicon carbide", "design": {"channel": "GaN", "host": "Si", "guest": "Sc", "share": 0.2, "nitrogen": 0}, "what": "one cell of amorphous Si₀.₈Sc₀.₂O₁.₉", "formula": "Sc8O76Si32", "method": "Quenched from the melt with the learned potential PET-MAD, which also gave the vibrations, and relaxed with its cell in r²SCAN (our DFT code). The gap with vibrations is from one snapshot, so its difference from the gap at rest is noisy. A gap is at Γ. It passes over one filled level for every 20 anions, and up to as many empty ones that are spread over fewer than ten atoms. The optical permittivity is from r²SCAN in VASP.", "check_against_measurements": {"summary": "Barriers for holes were compared with 18 photoemission values from three groups, mostly of simple oxides on GaN. A change of insulator within one group's values was 0.63 eV off, against 1.03 eV for predicting no change, but among the metal oxides alone it was hardly better than predicting no change. Barriers for electrons failed the same check (1.6 eV off, no better than no change), and oxynitrides, the interface's own dipole and the other properties are unchecked.", "properties": {"barrier for holes": {"bar": "missed, with an error in a change of 0.63 eV, where 0.5 was allowed and predicting no change gives 1.03", "least_change_taken_as_resolved": "0.65 eV"}}, "failed": {"barrier for electrons": "an error in a change of 1.63 eV, against a bar of 0.50 and 1.60 for predicting no change"}}, "known_limit": "Against 12 measured cases on GaN and SiC, ten of this method's conduction edges were within about 0.8 eV, as often high as low. MgO's was about 3 eV too low, and that of an oxide of Al and Ti 1.5 eV too high. So a change in the barrier for electrons between insulators was no better than predicting none.", "caveats": ["By our own rule, a cell is partly crystallised if its cations' strongest Bragg peak is over half a perfect crystal's. Glassy ones have 0.15 to 0.4 of it, and some lie between.", "The hybrid's gaps of these glasses can miss those of real films by about 2 eV either way. Silica's is 9.9 eV against a measured 8.9 (Afanas'ev and Stesmans, 2000), and MgO's barriers on GaN are 2.3 eV for holes and 0.1 for electrons, against a measured 1.2 and 2.8 (Supardan and colleagues, 2019)."], "quench_ps": 14.1, "partly_crystallised": false, "density_g_cm3": 2.435, "optical_permittivity_zz": 2.419, "gap_ev": {"r2scan": 5.283, "hse06": 6.375, "dielectric_dependent_pbe0": 8.879, "dielectric_dependent_pbe0_with_vibrations": 8.616}, "cations": {"Sc": {"anions_around": 5.25, "median_bond_angstrom": 2.075}, "Si": {"anions_around": 4.0, "median_bond_angstrom": 1.62}}, "largest_force_left_ev_angstrom": 0.061, "structure_from_learned_potential": {"lattice_angstrom": [[11.965, 0.0, 0.0], [0.0, 11.965, 0.0], [0.0, 0.0, 11.965]], "sites_fractional": [["Sc", 0.0424, 0.6264, 0.9025], ["O", 0.4944, 0.1134, 0.7831], ["O", 0.9514, 0.6248, 0.0404], ["O", 0.4042, 0.3117, 0.8151], ["O", 0.3304, 0.8462, 0.5794], ["O", 0.3925, 0.0228, 0.983], ["Si", 0.8856, 0.5994, 0.1511], ["Sc", 0.0544, 0.3063, 0.5133], ["O", 0.1726, 0.6056, 0.3466], ["Si", 0.4194, 0.8448, 0.6829], ["O", 0.2604, 0.4704, 0.789], ["O", 0.8948, 0.2917, 0.5338], ["Si", 0.1626, 0.2826, 0.9823], ["Si", 0.4111, 0.9056, 0.9189], ["O", 0.2097, 0.264, 0.2513], ["O", 0.9026, 0.0756, 0.8486], ["O", 0.6199, 0.3661, 0.9473], ["Si", 0.0948, 0.9326, 0.9639], ["O", 0.763, 0.112, 0.0091], ["O", 0.3246, 0.0533, 0.5403], ["Si", 0.2469, 0.751, 0.0364], ["Sc", 0.7877, 0.0251, 0.3596], ["O", 0.6748, 0.359, 0.5092], ["O", 0.9805, 0.5777, 0.2484], ["Sc", 0.6285, 0.478, 0.0674], ["Si", 0.1395, 0.4041, 0.7725], ["O", 0.1475, 0.2894, 0.8493], ["O", 0.7962, 0.6928, 0.1927], ["O", 0.887, 0.7093, 0.6106], ["O", 0.3137, 0.0686, 0.1881], ["O", 0.7396, 0.1852, 0.4046], ["O", 0.6563, 0.3457, 0.2], ["O", 0.31, 0.2198, 0.4221], ["O", 0.3029, 0.4313, 0.3709], ["Si", 0.4853, 0.2397, 0.7354], ["Si", 0.3819, 0.4421, 0.8395], ["O", 0.1362, 0.8025, 0.9743], ["O", 0.091, 0.1433, 0.4648], ["O", 0.0611, 0.3987, 0.3582], ["Si", 0.0274, 0.036, 0.5241], ["Si", 0.2753, 0.5024, 0.046], ["O", 0.5622, 0.5409, 0.596], ["Si", 0.3221, 0.3087, 0.3163], ["O", 0.2713, 0.2071, 0.0139], ["O", 0.2494, 0.9222, 0.3782], ["O", 0.5434, 0.9157, 0.8894], ["Si", 0.6855, 0.3506, 0.8318], ["Sc", 0.5812, 0.2178, 0.3028], ["O", 0.1887, 0.0062, 0.0211], ["O", 0.071, 0.0914, 0.2256], ["Sc", 0.162, 0.7958, 0.3015], ["Si", 0.7411, 0.7531, 0.3032], ["Si", 0.9643, 0.992, 0.7648], ["Si", 0.5367, 0.6109, 0.7086], ["O", 0.0479, 0.7245, 0.7707], ["Si", 0.7392, 0.5936, 0.8442], ["O", 0.6966, 0.044, 0.8012], ["O", 0.3646, 0.8018, 0.9937], ["Si", 0.9222, 0.7462, 0.7345], ["Si", 0.8666, 0.6378, 0.5005], ["Si", 0.9958, 0.9856, 0.1786], ["O", 0.2253, 0.6208, 0.9956], ["Si", 0.047, 0.5332, 0.3558], ["O", 0.24, 0.763, 0.169], ["O", 0.1255, 0.9398, 0.5455], ["O", 0.7327, 0.8854, 0.3062], ["O", 0.1804, 0.4094, 0.0329], ["O", 0.4323, 0.2331, 0.6105], ["O", 0.4563, 0.7159, 0.6852], ["O", 0.6753, 0.1107, 0.2133], ["O", 0.9886, 0.0613, 0.6517], ["O", 0.7477, 0.4659, 0.7936], ["O", 0.0338, 0.8782, 0.2491], ["O", 0.6137, 0.7092, 0.3226], ["O", 0.5356, 0.5616, 0.1744], ["O", 0.0483, 0.4849, 0.8275], ["Si", 0.6466, 0.4918, 0.5043], ["O", 0.8279, 0.7187, 0.4019], ["O", 0.8152, 0.4767, 0.1462], ["Si", 0.5344, 0.6017, 0.3004], ["Si", 0.7837, 0.1306, 0.1384], ["O", 0.8532, 0.251, 0.1714], ["O", 0.8252, 0.379, 0.3471], ["O", 0.7786, 0.252, 0.8424], ["O", 0.986, 0.5782, 0.4677], ["O", 0.7013, 0.5894, 0.9717], ["O", 0.4754, 0.5246, 0.7913], ["O", 0.3844, 0.4668, 0.9756], ["O", 0.9891, 0.955, 0.0464], ["O", 0.6035, 0.3041, 0.7322], ["O", 0.353, 0.8855, 0.796], ["O", 0.6492, 0.6587, 0.7644], ["O", 0.2947, 0.5231, 0.1763], ["O", 0.054, 0.2434, 0.0511], ["Si", 0.2954, 0.0809, 0.0559], ["Si", 0.4043, 0.1572, 0.5035], ["O", 0.4385, 0.2919, 0.2572], ["O", 0.5081, 0.1306, 0.4256], ["O", 0.8558, 0.6648, 0.8256], ["O", 0.892, 0.8791, 0.7433], ["Si", 0.786, 0.3649, 0.2194], ["O", 0.5854, 0.5071, 0.3849], ["Si", 0.5702, 0.0007, 0.7849], ["Si", 0.2579, 0.9389, 0.515], ["Si", 0.2967, 0.5498, 0.3077], ["Sc", 0.2188, 0.0935, 0.3152], ["O", 0.1207, 0.3679, 0.6447], ["O", 0.0766, 0.9607, 0.8347], ["O", 0.5299, 0.9277, 0.6746], ["O", 0.4019, 0.6279, 0.3385], ["Sc", 0.0482, 0.2622, 0.2075], ["O", 0.9226, 0.9998, 0.4487], ["O", 0.768, 0.549, 0.5193], ["Si", 0.7869, 0.3006, 0.4571], ["Si", 0.7811, 0.1225, 0.8743], ["O", 0.8693, 0.0381, 0.1989]]}, "structure_after_r2scan": {"lattice_angstrom": [[11.917, -0.2, -0.169], [-0.2, 11.835, -0.202], [-0.169, -0.202, 11.976]], "sites_fractional": [["Sc", 0.0418, 0.6246, 0.8991], ["O", 0.5001, 0.1141, 0.8047], ["O", 0.9567, 0.6291, 0.0402], ["O", 0.4014, 0.3095, 0.8141], ["O", 0.3231, 0.8492, 0.5825], ["O", 0.3959, 0.0214, 0.9947], ["Si", 0.8911, 0.6067, 0.1492], ["Sc", 0.0586, 0.3107, 0.5071], ["O", 0.1758, 0.605, 0.3525], ["Si", 0.4123, 0.8432, 0.6869], ["O", 0.2574, 0.467, 0.7963], ["O", 0.8995, 0.2977, 0.5276], ["Si", 0.162, 0.2717, 0.9839], ["Si", 0.4124, 0.904, 0.9262], ["O", 0.2084, 0.2584, 0.2585], ["O", 0.9104, 0.0879, 0.8492], ["O", 0.6213, 0.3683, 0.9423], ["Si", 0.0969, 0.9307, 0.9661], ["O", 0.7654, 0.1193, 0.0038], ["O", 0.3214, 0.0411, 0.4851], ["Si", 0.243, 0.7492, 0.0352], ["Sc", 0.7879, 0.0299, 0.3571], ["O", 0.6794, 0.3633, 0.5143], ["O", 0.9921, 0.6021, 0.25], ["Sc", 0.6305, 0.4818, 0.0654], ["Si", 0.1363, 0.3958, 0.7778], ["O", 0.1459, 0.2798, 0.8505], ["O", 0.7972, 0.6936, 0.1895], ["O", 0.8942, 0.7164, 0.6081], ["O", 0.3229, 0.0727, 0.2016], ["O", 0.7402, 0.1931, 0.3934], ["O", 0.659, 0.349, 0.1917], ["O", 0.3184, 0.2312, 0.428], ["O", 0.3042, 0.4369, 0.3719], ["Si", 0.4828, 0.2313, 0.7422], ["Si", 0.3811, 0.441, 0.8429], ["O", 0.1339, 0.7981, 0.9671], ["O", 0.094, 0.1468, 0.4669], ["O", 0.0549, 0.3995, 0.3444], ["Si", 0.029, 0.0412, 0.5277], ["Si", 0.2751, 0.5012, 0.0473], ["O", 0.5597, 0.5394, 0.5984], ["Si", 0.3243, 0.3119, 0.3188], ["O", 0.2704, 0.1991, 0.0189], ["O", 0.2191, 0.8895, 0.3729], ["O", 0.5449, 0.915, 0.8964], ["Si", 0.6858, 0.3527, 0.8277], ["Sc", 0.5783, 0.2205, 0.2913], ["O", 0.1934, 0.9924, 0.0414], ["O", 0.0715, 0.0808, 0.2286], ["Sc", 0.125, 0.7736, 0.2838], ["Si", 0.749, 0.7541, 0.3028], ["Si", 0.974, 0.0024, 0.7689], ["Si", 0.5326, 0.6121, 0.7104], ["O", 0.0533, 0.7215, 0.7689], ["Si", 0.7395, 0.5996, 0.8448], ["O", 0.7014, 0.0407, 0.7992], ["O", 0.3639, 0.7991, 0.9977], ["Si", 0.9287, 0.7503, 0.7349], ["Si", 0.8698, 0.6435, 0.4964], ["Si", 0.9868, 0.9804, 0.1725], ["O", 0.2223, 0.6153, 0.993], ["Si", 0.0474, 0.535, 0.3537], ["O", 0.227, 0.7608, 0.166], ["O", 0.1246, 0.9462, 0.5506], ["O", 0.7328, 0.8863, 0.3015], ["O", 0.1819, 0.4011, 0.0365], ["O", 0.426, 0.1992, 0.6204], ["O", 0.4501, 0.7139, 0.6845], ["O", 0.6693, 0.1112, 0.2016], ["O", 0.9945, 0.0693, 0.6558], ["O", 0.7453, 0.4709, 0.7898], ["O", 0.0035, 0.867, 0.2373], ["O", 0.6273, 0.7009, 0.3336], ["O", 0.5384, 0.5603, 0.1756], ["O", 0.0445, 0.4753, 0.8309], ["Si", 0.6429, 0.4937, 0.5051], ["O", 0.8447, 0.7271, 0.3973], ["O", 0.8271, 0.4786, 0.1472], ["Si", 0.5375, 0.5984, 0.3034], ["Si", 0.7807, 0.133, 0.1349], ["O", 0.8548, 0.2544, 0.1763], ["O", 0.8198, 0.3937, 0.3498], ["O", 0.7802, 0.2573, 0.8379], ["O", 0.9838, 0.5744, 0.4655], ["O", 0.7082, 0.5938, 0.973], ["O", 0.4728, 0.5259, 0.7933], ["O", 0.3858, 0.4677, 0.9796], ["O", 0.9858, 0.9524, 0.0383], ["O", 0.5992, 0.3018, 0.7285], ["O", 0.3508, 0.8822, 0.8021], ["O", 0.6463, 0.6646, 0.7699], ["O", 0.2932, 0.5289, 0.1781], ["O", 0.0535, 0.2287, 0.0497], ["Si", 0.3, 0.0776, 0.069], ["Si", 0.4086, 0.1526, 0.4944], ["O", 0.4371, 0.2983, 0.2549], ["O", 0.5156, 0.1395, 0.4212], ["O", 0.8582, 0.6705, 0.8232], ["O", 0.9026, 0.884, 0.7493], ["Si", 0.789, 0.3704, 0.2196], ["O", 0.5759, 0.4983, 0.3862], ["Si", 0.5712, 0.9999, 0.794], ["Si", 0.2479, 0.9244, 0.5031], ["Si", 0.2992, 0.5553, 0.3105], ["Sc", 0.2213, 0.0882, 0.3246], ["O", 0.1212, 0.3625, 0.647], ["O", 0.0873, 0.9741, 0.841], ["O", 0.5235, 0.9294, 0.6804], ["O", 0.4091, 0.6338, 0.3407], ["Sc", 0.0487, 0.2524, 0.2066], ["O", 0.92, 0.0051, 0.451], ["O", 0.761, 0.5642, 0.5132], ["Si", 0.7876, 0.3093, 0.4546], ["Si", 0.7869, 0.128, 0.8711], ["O", 0.8651, 0.041, 0.1927]]}, "run_times": ["r²SCAN and HSE06 on the channel's crystal in our DFT code (4 atoms): 11 s on 16 vCPUs (Intel Xeon).", "melt, quench and vibrations of the glass with PET-MAD, 6 runs (116 atoms): 1,742 to 3,213 s each on 4 vCPUs (AMD EPYC, Intel Xeon).", "r²SCAN relaxation of the glass in our DFT code, 6 runs (116 atoms): 104 to 599 s each on 16 vCPUs (AMD EPYC, Intel Xeon).", "levels of the glass in our DFT code, once with HSE06 and twice with dielectric-dependent PBE0, 6 runs (116 atoms): 260 to 508 s each on 16 vCPUs (AMD EPYC, Intel Xeon).", "melt and quench of the insulator on the channel with PET-MAD, 10 runs (293 atoms): 1,412 to 2,044 s each on 16 vCPUs (AMD EPYC).", "r²SCAN relaxation of the stack in our DFT code, 10 runs (383 atoms): 265 to 794 s each on 16 vCPUs (AMD EPYC, Intel Xeon)."]}